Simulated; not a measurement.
{"formula": "C9H9ClO", "space_group": "Fdd2", "property": "electric field gradients and quadrupole couplings", "method": {"name": "r²SCAN+rVV10", "program": "dft", "known_error": "In our tests on 74 crystals, 83 quadrupole couplings of various elements lay typically 10% from the measured ones, and within 25% four times in five, though small ones can be far off."}, "notes": ["The gradients are for atoms at rest. Vzz is the tensor's principal value of largest size. A coupling is the size of eQVzz/h, for the isotope's tabulated quadrupole moment Q (Stone, IAEA, INDC(NDS)-0833, 2021). A site's number counts its element's sites in the structure's order.", "Our tests had no ²H. Where water or a CH₃, NH₃ or NH₄ group turns, a measured coupling is an average, and can be far smaller.", "The remaining notes are on the crystal's structure and ground state.", "In a crystal of molecules, the gap in r²SCAN+rVV10 was typically 35 to 45% narrower than by G₀W₀ in our tests."], "values": {"sites": {"C1": {"Vzz_1e21_V_per_m2": 3.46, "asymmetry": 0.02}, "C2": {"Vzz_1e21_V_per_m2": 2.43, "asymmetry": 0.3}, "C3": {"Vzz_1e21_V_per_m2": 5.2, "asymmetry": 0.2}, "C4": {"Vzz_1e21_V_per_m2": 2.51, "asymmetry": 0.28}, "C5": {"Vzz_1e21_V_per_m2": 2.3, "asymmetry": 0.33}, "C6": {"Vzz_1e21_V_per_m2": 3.57, "asymmetry": 0.12}, "C7": {"Vzz_1e21_V_per_m2": 0.67, "asymmetry": 0.1}, "C8": {"Vzz_1e21_V_per_m2": -3.81, "asymmetry": 0.49}, "C9": {"Vzz_1e21_V_per_m2": 0.67, "asymmetry": 0.1}, "H1": {"Vzz_1e21_V_per_m2": 2.86, "asymmetry": 0.03, "isotope": "2H", "quadrupole_coupling_size_MHz": 0.198, "highest_NQR_line_MHz": 0.15}, "H2": {"Vzz_1e21_V_per_m2": 2.89, "asymmetry": 0.06, "isotope": "2H", "quadrupole_coupling_size_MHz": 0.2, "highest_NQR_line_MHz": 0.153}, "H3": {"Vzz_1e21_V_per_m2": 2.88, "asymmetry": 0.07, "isotope": "2H", "quadrupole_coupling_size_MHz": 0.199, "highest_NQR_line_MHz": 0.153}, "H4": {"Vzz_1e21_V_per_m2": 2.79, "asymmetry": 0.03, "isotope": "2H", "quadrupole_coupling_size_MHz": 0.193, "highest_NQR_line_MHz": 0.146}, "H5": {"Vzz_1e21_V_per_m2": 2.69, "asymmetry": 0.06, "isotope": "2H", "quadrupole_coupling_size_MHz": 0.186, "highest_NQR_line_MHz": 0.142}, "H6": {"Vzz_1e21_V_per_m2": 2.63, "asymmetry": 0.04, "isotope": "2H", "quadrupole_coupling_size_MHz": 0.182, "highest_NQR_line_MHz": 0.138}, "H7": {"Vzz_1e21_V_per_m2": 2.82, "asymmetry": 0.04, "isotope": "2H", "quadrupole_coupling_size_MHz": 0.195, "highest_NQR_line_MHz": 0.148}, "H8": {"Vzz_1e21_V_per_m2": 2.81, "asymmetry": 0.02, "isotope": "2H", "quadrupole_coupling_size_MHz": 0.194, "highest_NQR_line_MHz": 0.147}, "H9": {"Vzz_1e21_V_per_m2": 2.78, "asymmetry": 0.07, "isotope": "2H", "quadrupole_coupling_size_MHz": 0.192, "highest_NQR_line_MHz": 0.147}, "O": {"Vzz_1e21_V_per_m2": -17.8, "asymmetry": 0.25, "isotope": "17O", "quadrupole_coupling_size_MHz": 11.0, "highest_NQR_line_MHz": 3.27}, "Cl": {"Vzz_1e21_V_per_m2": 34.4, "asymmetry": 0.13, "Vzz_axis": "towards a neighbouring C", "isotope": "35Cl", "quadrupole_coupling_size_MHz": 68.0, "highest_NQR_line_MHz": 34.1}}}, "structure": {"cell": {"a": 18.364, "b": 44.989, "c": 3.807}, "sites": [["C", "16b", 0.0411, 0.1872, 0], ["C", "16b", 0.0547, 0.2166, 0.9169], ["C", "16b", 0.0745, 0.1338, 0.0167], ["C", "16b", 0.079, 0.4522, 0.9159], ["C", "16b", 0.0914, 0.165, 0.9166], ["C", "16b", 0.0937, 0.4227, 0.9974], ["C", "16b", 0.0973, 0.0786, 0.9879], ["C", "16b", 0.1199, 0.2237, 0.7512], ["C", "16b", 0.1242, 0.3595, 0.1573], ["H", "16b", 0.0088, 0.319, 0.6343], ["H", "16b", 0.0157, 0.2338, 0.9807], ["H", "16b", 0.029, 0.4584, 0.7843], ["H", "16b", 0.0451, 0.0746, 0.8585], ["H", "16b", 0.0539, 0.4059, 0.9264], ["H", "16b", 0.072, 0.3635, 0.2893], ["H", "16b", 0.0887, 0.0756, 0.2693], ["H", "16b", 0.1142, 0.3117, 0.1487], ["H", "16b", 0.1116, 0.362, 0.8787], ["O", "16b", 0.0199, 0.1283, 0.1904], ["Cl", "16b", 0.113, 0.0105, 0.3916]], "relaxed_in": "r²SCAN+rVV10", "starting_structure": "a measured one from the Crystallography Open Database"}, "ground_state": {"method": "r²SCAN+rVV10", "program": "dft", "energy_above_hull_meV_per_atom": 173, "magnetic_order": "none"}, "notes_on_the_results": {"notes": ["Among the atoms of Cl, Vzz lies along 4 different directions.", "By Löwdin's projections, Cl's p orbital along the axis of Vzz holds 1.28 electrons, and the two across it 1.93 each on average. These counts move charge from anions to cations, so they compare only between sites with like neighbours, and to about 0.03 electron. In our tests such counts followed large changes of a gradient, but not always those of about 10%.", "The remaining notes are on the crystal's structure and ground state.", "Its volume ends 6% smaller than in the measured structure from which it began. The calculation leaves out thermal and zero-point expansion."]}, "run_times": {"this_property": ["r²SCAN+rVV10 single point with electric field gradients (80 atoms, 60 k-points): 45 s on 16 vCPUs (AMD EPYC).", "r²SCAN+rVV10 single point (80 atoms, 60 k-points): 67 s on 16 vCPUs (AMD EPYC).", "Together these used 30 vCPU-minutes."]}}